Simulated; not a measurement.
{"title": "HCl splitting its H–Cl bond, from starts over Ga and N, on bare GaN(10-10)", "sort": "an etchant's dissociation", "process": "chemical etching, by neutral molecules or atoms in a vacuum, with no ions, light or solvent", "equation": "the surface + HCl(g) → Cl (on 1 Ga) + H (on 1 N)", "notation": "A star marks an atom that is bound to the rest of the solid, a dot a dangling bond, and (g) one molecule or atom in the gas.", "surface": "bare GaN(10-10).", "molecules": ["HCl, hydrogen chloride"], "series": [{"series": "A molecule parts over two of the surface's atoms (the proton's relay: none; the surface: bare GaN(10-10); the atoms to which its halves are drawn: Ga and N)", "what_changes": "the etchant", "here": "HCl"}, {"series": "A molecule parts over two of the surface's atoms (the etchant: HCl; the proton's relay: none; the atoms to which its halves are drawn: a cation and N)", "what_changes": "the surface and its site", "here": "bare GaN(10-10); Ga and N"}, {"series": "A molecule parts over two of the surface's atoms (the etchant: HCl; the proton's relay: none; the surface: bare GaN(10-10); the atoms to which its halves are drawn: Ga and N; the earlier steps' gas: HCl)", "what_changes": "the number of earlier steps on that atom", "here": "0"}], "method": {"slab": "The slab was cut from the bulk crystal, with 4 bilayers and a bare, relaxed back. The lowest 2 are held. For this record DFT relaxed all but the 48 held atoms of the slab's 96 (Ga₄₈N₄₈), in a periodic cell of 10.85 by 10.35 Å at 118° (0.99 nm²) that is 25 Å high. The cell's sides and the held atoms' places were set beforehand, with our DFT code, another plane-wave PAW code.", "dft": "Plane-wave PAW DFT in VASP 6.6.1, with a cutoff of 500 eV, the Γ point alone, Gaussian smearing of 0.01 eV and a dipole correction. Each gas is one molecule in a box, at the same cutoff. The PAW datasets are VASP's Cl_h, Ga_d, H_GW and N_GW_new, whose projectors are applied in real space on slabs. Structures were converged on r²SCAN+rVV10's own forces, to 0.03 eV/Å unless a doubt says otherwise, by our optimiser, in which a learned potential only chooses the next point. Each energy is then a single point from a fresh start, with its total moment held at a whole number. Where a closed shell on a slab had orbitals that polarise easily, or a narrow gap, a start with opposed moments was tried too, and a triplet if that won, if the gap was narrow or, in r²SCAN+rVV10, if one atom had filled and empty levels close together. A molecule with a small gap was tried at other total moments. Other methods began from r²SCAN+rVV10's moments, and on a slab kept an open shell's total. The lowest state is given, and that search can miss a lower one. The values in HSE06-D3(BJ), rev-vdW-DF2 and RPBE are such single points on r²SCAN+rVV10's structures, and not those methods' own minima or saddles. RPBE has no dispersion term, so can put a state that dispersion binds, as it does a large adsorbed molecule, far too high. Short launches in RPBE start each run, seed its spins, and print the charges of r²SCAN+rVV10's orbitals, which they then hold still. Their energies and forces, of which VASP can warn, aren't used. HSE06's exact exchange is on VASP's coarser grid (PRECFOCK = Fast), which by an estimate puts about 1% of such cases off by 0.02 to 0.05 eV, or over 10% of a small value.", "search": "Paths were searched with the potential PET-MAD (PET-MAD-S 1.6, learned from r²SCAN without spin), with D3(BJ) added. From 4 choices of reacting atoms it relaxed 80 poses with the bonds half made, tried to climb from 4 of them to saddles, and drove the bonds from 10 other starts, and found 10 paths, repeats included. The choices were of these sorts: over two bonded atoms; over two atoms that aren't bonded. One of the lowest paths was then tried in DFT. A lower path, or another reaction altogether, may exist. Any barrier between the gas and the path's start wasn't searched for in DFT. Beside those counts, a second search from 24 new starts, with another learned potential, offered DFT no further path.", "zero_point_terms": "They are harmonic, from the vibrations of 10 atoms at and around the reacting bonds, with all the others held. DFT's are from central differences of 0.03 Å, which soften the turning of an X–H, so that a free H₂'s or HF's reads up to about 200i cm⁻¹. "}, "known_errors": ["This sort of step hasn't been checked against measurements. Where 17 saddles from the same search were set against experiments, mostly for small molecules on silicon and metals, r²SCAN+rVV10's energy from the gas was off by 0.38 eV on average (70% of their mean size), and too low in 16. These checks, and any counts of repeated searches, are from calculations in our DFT code, another code. The quickest 26 of 28 steps that were searched afresh in both codes had the same sort of outcome, though in one a search found only a part of the path. Their r²SCAN+rVV10 barriers and other energies differed by a mean 0.018 eV (under 2%), and by at most 0.05 eV but for two reaction energies (0.13 and 0.28 eV), whose searches probably found different products. The other 2 weren't compared.", "In a random 44 steps with a whole barrier, a harder search from another seed moved that by a mean 0.04 eV (3%), and lowered no highest saddle by over 0.05 eV, but in two it found only a barrier 0.3 or 0.5 eV (5 or 48%) higher. Of eight with a partial or stray path, it lowered one by 1.05 eV (75% of those barriers' mean). Of 11 with no barrier, it gave a saddle in one. ", "Energies are electronic ones, extrapolated to no smearing, with no zero-point, thermal or entropy terms and no spin–orbit coupling. They hold for this slab and coverage, and the slab's size wasn't varied for this case."], "reacting_bonds": {"mechanism_searched": "The molecule's Cl is drawn towards Ga, but may end elsewhere. Its H is drawn towards N, but may end elsewhere.", "site_and_mechanism": "over two atoms that aren't bonded", "bonds_to_break": ["Cl97–H98"], "pairs_that_the_search_drew_together": ["Ga85–Cl97", "N93–H98"]}, "outcome": "No barrier was found along this path. DFT followed it downhill to the reacted state. It starts 0.30 eV below the reactants apart, with the gas's nearest atom 2.7 Å from one of the surface's.", "values": [{"quantity": "barrier from the path's start to its end", "definition": "No saddle was found, in r²SCAN+rVV10. The other methods didn't test that.", "eV": {"r²SCAN+rVV10": 0.0}}, {"quantity": "reaction energy", "definition": "The energy of the path's end less that of the reactants apart. It's negative where the step releases energy. The product is the minimum in which this path ends, and may not be the lowest.", "eV": {"r²SCAN+rVV10": -3.16, "HSE06-D3(BJ)": -3.22, "rev-vdW-DF2": -2.89, "RPBE": -2.49}, "agreement": "The slab's 3 methods with dispersion agree on the sign, and span 0.33 eV, or 10% of r²SCAN+rVV10's value. RPBE, without dispersion, has the same sign as r²SCAN+rVV10.", "zero_point_term_to_add_eV": {"r²SCAN+rVV10": 0.17}}], "notes": ["A separate search over sites and conformers found no product of this equation alone that lies more than 0.05 eV below this path's."], "states": {"about": "All of these are r²SCAN+rVV10's, unless a key names another method. An atom's number is its place in the cell, and a bonded neighbour is any atom within about 1.3 times the sum of the covalent radii, which at a saddle can be a mere contact. Energies count from the surface before the step, with any arriving gas far away. Stiff vibrations are the harmonic ones above 1300 cm⁻¹, of the atoms around the reacting bonds alone. A slab's gap and edges are those of the whole thin slab at its k-points, surface states and underside included, so they aren't the material's own. Where a molecule has no bound empty level, its LUMO is a state of its box. The dipole is the whole cell's, and is positive where its positive end is on top. Bader's charges are from VASP's smooth valence density, in basins that critic2 found, and in tests lay up to 0.23 e from those of our DFT code (about 6% of Si's, and 10% of H's). ", "in_order": [{"state": "the surface before the step", "is": "a minimum", "bonded_neighbours_Å": {"Ga85": "N91 1.81, N79 1.90, N81 1.90", "N93": "Ga87 1.81, Ga76 1.89, Ga78 1.89"}, "bader_charges_e": {"Ga85": 1.5, "N93": -1.53}, "gap_eV": {"r²SCAN+rVV10": 1.92, "HSE06-D3(BJ)": 2.82}, "band_edges_from_the_vacuum_eV": {"r²SCAN+rVV10": {"highest_filled": -5.88, "lowest_empty": -3.96}, "HSE06-D3(BJ)": {"highest_filled": -6.32, "lowest_empty": -3.5}}, "dipole_e_Å": -0.02}, {"state": "the arriving gas", "is": "a molecule of HCl", "lengths_Å": {"Cl97–H98": 1.28}, "stiff_vibrations_per_cm": [2979], "bonded_neighbours_Å": {"Cl97": "H98 1.28", "H98": "Cl97 1.28"}, "bader_charges_e": {"Cl97": -0.3, "H98": 0.3}, "homo_lumo_gap_eV": {"r²SCAN+rVV10": 7.79, "HSE06-D3(BJ)": 8.3}}, {"state": "the path's start", "is": "no minimum, but the point from which DFT's free relaxation began, as the potential's search placed it", "energy_eV": -0.3, "lengths_Å": {"Cl97–H98": 1.29, "Ga85–Cl97": 4.09, "N93–H98": 2.71}}, {"state": "the path's end", "is": "a minimum", "energy_eV": -3.16, "lengths_Å": {"Cl97–H98": 2.94, "Ga85–Cl97": 4.03, "N93–H98": 1.02}, "stiff_vibrations_per_cm": [3430], "bonded_neighbours_Å": {"Ga85": "N91 1.82, N81 1.89, N79 1.90", "N93": "H98 1.02, Ga78 1.94, Ga76 1.94, Ga87 1.95", "Cl97": "Ga87 2.17", "H98": "N93 1.02"}, "bader_charges_e": {"Ga85": 1.52, "N93": -1.52, "Cl97": -0.63, "H98": 0.44, "sum over the atoms from the gas": -0.18}, "gap_eV": {"r²SCAN+rVV10": 1.99, "HSE06-D3(BJ)": 2.89}, "dipole_e_Å": -0.26, "other_bonds_since_the_reactants": "Ga87–Cl97 formed"}]}, "structures": {"about": "Positions in Å of the reacting groups and the atoms that hold them, with the vacuum along +z. The minima and saddles are r²SCAN+rVV10's. The slab is periodic in its plane, so two bonded atoms may be printed a cell apart.", "the path's start": "Ga76 -2.15 10.60 14.33; Ga78 0.64 12.11 14.36; N79 -3.39 6.25 14.26; N81 -0.60 7.77 14.26; Ga85 -2.39 7.73 14.91; Ga87 0.40 9.24 14.91; N91 -3.25 9.31 15.16; N93 -0.47 10.82 15.18; Cl97 -1.30 9.26 18.55; H98 -1.44 10.14 17.62", "the path's end": "Ga76 -2.18 10.59 14.28; Ga78 0.69 12.14 14.28; N79 -3.39 6.25 14.26; N81 -0.59 7.79 14.25; Ga85 -2.37 7.72 14.90; Ga87 0.48 9.10 15.19; N91 -3.23 9.31 15.15; N93 -0.45 10.81 15.10; Cl97 0.70 8.71 17.32; H98 -0.58 11.05 16.09"}, "run_times": ["search for the step's paths with the learned potential PET-MAD and D3(BJ) (98 atoms): 359 s on 16 vCPUs (AMD EPYC).", "starts for a second search with the learned potential PET-MAD and D3(BJ) (98 atoms): 177 s on 8 vCPUs (AMD EPYC).", "searches for saddles and their ends with a learned potential, and not DFT (98 atoms): 9 s on one shared H100.", "r²SCAN+rVV10 relaxation in VASP, with the learned potential PET-MAD choosing the steps, 3 runs (96 to 98 atoms): 570 to 1,059 s each on 16 vCPUs (AMD EPYC, Intel Xeon).", "r²SCAN+rVV10 single point in VASP, after a rough start in RPBE, 5 runs (96 to 98 atoms): 285 to 336 s each on 32 vCPUs (AMD EPYC, Intel Xeon).", "r²SCAN+rVV10 relaxation of a molecule in VASP, with the learned potential PET-MAD choosing the steps (2 atoms): 57 s on 8 vCPUs (AMD EPYC).", "r²SCAN+rVV10 single point of a molecule in VASP, after a rough start in RPBE (2 atoms): 91 s on 8 vCPUs (AMD EPYC).", "r²SCAN+rVV10 search for saddles and their ends in VASP, with the learned potential PET-MAD choosing the steps (98 atoms): 2,191 s on 32 vCPUs (AMD EPYC).", "search for the lowest product with the learned potential PET-MAD and D3(BJ) (98 atoms): 235 s on 16 vCPUs (AMD EPYC).", "rev-vdW-DF2 single point of a molecule in VASP, after a rough start in RPBE (2 atoms): 48 s on 8 vCPUs (AMD EPYC).", "RPBE single point of a molecule in VASP, after a rough start in RPBE (2 atoms): 26 s on 8 vCPUs (AMD EPYC).", "HSE06-D3(BJ) single point of a molecule in VASP, after a rough start in RPBE (2 atoms): 37 s on 8 vCPUs (AMD EPYC).", "rev-vdW-DF2 single point in VASP, after a rough start in RPBE, 2 runs (96 to 98 atoms): 236 to 582 s each on 16 vCPUs (AMD EPYC, Intel Xeon).", "RPBE single point in VASP, after a rough start in RPBE, 2 runs (96 to 98 atoms): 193 to 303 s each on 16 vCPUs (AMD EPYC, Intel Xeon).", "HSE06-D3(BJ) single point in VASP, after a rough start in RPBE, 2 runs (96 to 98 atoms): 437 to 847 s each on 32 vCPUs (AMD EPYC).", "r²SCAN+rVV10 force constants by finite differences in VASP, 2 runs (96 to 98 atoms): 4,299 to 5,787 s each on 32 vCPUs (AMD EPYC).", "r²SCAN+rVV10 force constants by finite differences in VASP (2 atoms): 359 s on 8 vCPUs (AMD EPYC)."]}